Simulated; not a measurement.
{"material": "amorphous SiO₂/largely crystalline HfO₂ with an oxide layer of 50% V and 50% Y", "family": "dipole layers between amorphous silica and largely crystalline hafnia", "design": {"dopant": "V", "codopant": "Y", "share": 50}, "added_cations_1e14_per_cm2": {"V": 3.63, "Y": 3.63}, "method": "Learned potentials made this structure. NEP89 quenched the two films, and PET-MAD relaxed them, and then, with every mass set to 25 u, melted the middle of the stack at 5000 K, held it at 3200 K for 4.5 ps, cooled it to 1400 K in 9 ps and then to 100 K, and relaxed it. r²SCAN at 500 eV (PAW, Γ point, dipole correction) then relaxed it for up to 12 steps, towards 0.12 eV/Å. Atoms tagged 0 stayed where the potentials put them, and those tagged 2 moved as one body. The undoped stacks' and crystalline oxides' values were calculated beforehand in the DFT code, with the same PAW files. A threshold shift is the vacuum step of a blank, which is the same stack with a layer of HfO₂, less this stack's.", "check_against_measurements": "This method missed its check: for six elements, differences between mean shifts were 0.32 V off, where 0.25 was allowed and predicting no change gives 0.44. That supports a large change's direction, and not its size. The other quantities are unchecked. No measured shift was compared for V. Measured with Y alone, in other stacks: −0.14 V for 0.1 nm of its oxide, and −0.22 V for 0.7 nm (Zheng et al., IEEE Transactions on Electron Devices, 2022).", "limits": "There is no silicon channel, gate metal or fixed charge, and the layer was put at the interface by hand. The potentials have no explicit long-range electrostatics. PET-MAD's energies favour large dipoles more than r²SCAN's do, so it probably exaggerates differences between layers. The slab's free faces can set its gap. The melt's height is fixed by an assumed volume for each oxide, which the added thickness mostly repeats.", "note": "This is one small glass. Its step scatters from glass to glass by 0.6 to 1.2 V, depending on the layer, so only the mean of many is a prediction. A state's shares are as the DFT code divides it among the atoms, and another division would give other shares.", "zero_of_the_shifts": "The blank only adds HfO₂ to HfO₂, which should shift nothing, yet its vacuum step lies 0.26 ± 0.05 V from that of the stack with no layer, for an unknown cause. So the zero of these shifts is unsure by about that much, and those from the blank were mostly more negative than the measured ones. This layer's mean shift is negative from the blank and positive from the stack with no layer, so the calculation doesn't show which way it moves a threshold.", "threshold_shift_of_all_cells_V": {"mean": -0.261, "standard_error": 0.068, "cells": 127, "mean_from_the_stack_with_no_layer": 0.007}, "r2SCAN": {"vacuum_step_hafnia_less_silica_eV": -0.855, "slab_gap_eV": 2.605, "highest_filled_state_shares": {"O": 0.95, "Si": 0.0, "Hf": 0.05, "V": 0.0, "Y": 0.0}, "lowest_empty_state_shares": {"O": 0.28, "Si": 0.0, "Hf": 0.03, "V": 0.68, "Y": 0.01}, "threshold_shift_V": -0.435, "largest_force_left_eV_per_angstrom": 0.818, "dopants": {"V": {"effective_coordination_number": 3.87, "oxygen_bond_angstrom": 1.715, "share_of_its_oxygens_on_Si": 0.29, "share_of_its_oxygens_on_Hf": 0.53}, "Y": {"effective_coordination_number": 5.09, "oxygen_bond_angstrom": 2.246, "share_of_its_oxygens_on_Si": 0.47, "share_of_its_oxygens_on_Hf": 0.37}}, "Si_O_Si_bridges": 41, "oxygens_on_one_Si": 14, "O_O_bonds": 0}, "structure_from_the_learned_potentials": {"cell_angstrom": [10.5, 10.5, 30.0], "elements": "O Si O Si O O O Si Si Si Si O O O O O O O Si O O O O O O O O Si Si O O O Si Si Si Si O O O O O Si O Si Si O O Si O O O Si Si Si O O Si O O O O O O O O O O Si Si O O Si O O O Hf Hf O O O O Hf Hf O O Hf O O O Hf Hf O Hf O O O O O O Hf Hf Hf O Hf Hf O O O O O O O O O Hf Hf Hf O O O O Hf Hf O O O Hf O O Hf O Hf Hf O Hf O O O O Hf O O O O O O V O O O Y O O Y O O O O V Y O Y O O O O V V", "tags": "000111001000100001110011001000101100001100001110000111111100111110111110122111221122221221111121112222111211111111122221222222111121212122122222111111111111111111111111", "positions_angstrom": [[5.39, 8.342, 5.952], [2.246, 3.444, 6.035], [2.34, 6.485, 8.019], [2.226, 8.341, 11.842], [9.167, 5.226, 10.867], [5.586, 7.031, 12.882], [1.194, 2.421, 5.318], [0.856, 8.887, 6.534], [7.86, 4.402, 10.188], [4.861, 2.137, 6.65], [2.404, 6.354, 6.39], [0.125, 1.775, 7.643], [9.118, 7.875, 12.685], [1.341, 10.381, 6.096], [5.27, 7.155, 8.267], [6.27, 3.005, 6.662], [5.158, 4.375, 8.51], [3.448, 3.743, 10.211], [2.236, 3.136, 11.061], [3.543, 5.136, 13.048], [3.773, 2.955, 5.743], [7.704, 4.504, 8.546], [7.035, 1.844, 12.594], [2.829, 3.137, 15.109], [3.962, 6.274, 6.022], [1.108, 8.76, 8.131], [2.409, 8.143, 10.245], [6.443, 4.4, 7.515], [5.823, 9.786, 6.565], [7.312, 9.922, 5.976], [7.335, 0.33, 10.362], [1.628, 7.661, 5.795], [2.31, 6.06, 13.7], [5.656, 0.614, 18.176], [0.986, 2.712, 8.623], [5.941, 8.342, 9.123], [6.418, 5.698, 6.522], [5.719, 9.681, 8.194], [1.102, 9.43, 12.262], [3.624, 8.788, 12.475], [4.353, 1.982, 8.201], [0.433, 1.247, 6.139], [5.031, 0.62, 6.092], [8.786, 10.09, 6.529], [7.02, 1.794, 10.996], [5.338, 8.424, 10.612], [6.107, 9.567, 13.013], [1.553, 7.498, 9.033], [9.752, 8.802, 6.266], [9.444, 0.815, 5.677], [1.853, 4.984, 5.7], [2.672, 1.974, 13.918], [0.2, 5.07, 10.356], [5.203, 8.55, 12.223], [8.213, 2.83, 10.53], [2.745, 2.404, 12.362], [4.639, 6.077, 13.835], [5.651, 2.367, 10.367], [0.121, 3.906, 9.27], [8.699, 10.322, 8.144], [7.553, 8.316, 9.369], [6.775, 5.05, 11.159], [3.881, 0.979, 14.173], [0.484, 6.544, 9.779], [1.566, 2.055, 10.003], [2.088, 3.343, 7.634], [1.211, 4.381, 11.444], [8.272, 9.773, 9.578], [4.639, 3.099, 9.352], [5.856, 9.628, 18.933], [0.42, 9.046, 18.757], [5.295, 6.881, 6.665], [3.114, 9.019, 19.018], [7.666, 0.536, 24.678], [7.338, 9.286, 22.865], [4.436, 5.608, 20.541], [4.752, 2.114, 20.637], [0.666, 7.589, 21.05], [10.106, 0.541, 24.627], [4.809, 9.292, 22.669], [8.354, 8.509, 17.972], [9.98, 5.159, 15.521], [0.975, 4.036, 23.154], [2.415, 4.035, 24.68], [4.856, 7.54, 24.627], [8.811, 5.786, 24.254], [5.876, 0.472, 21.161], [7.666, 4.036, 24.682], [2.088, 2.286, 22.866], [9.848, 2.167, 20.433], [7.028, 7.394, 19.182], [0.72, 4.237, 20.981], [7.228, 3.97, 19.267], [6.07, 2.053, 19.036], [2.416, 0.535, 24.68], [4.107, 0.915, 17.916], [9.658, 10.37, 16.573], [0.684, 0.442, 21.01], [7.338, 2.287, 22.866], [3.56, 5.785, 24.255], [3.561, 9.284, 24.254], [6.225, 4.037, 23.155], [10.32, 7.436, 16.41], [9.691, 5.827, 20.542], [9.811, 9.399, 20.614], [2.088, 9.286, 22.865], [5.955, 7.663, 20.893], [8.287, 5.755, 19.005], [8.195, 6.176, 15.399], [6.266, 6.987, 17.084], [9.918, 3.081, 15.784], [3.441, 3.729, 20.24], [5.949, 3.931, 21.006], [5.848, 5.664, 19.202], [1.698, 4.24, 19.185], [0.974, 0.536, 23.154], [8.812, 2.286, 24.255], [10.106, 4.041, 24.624], [10.06, 2.293, 22.67], [0.517, 5.94, 19.044], [7.666, 7.536, 24.679], [0.976, 7.536, 23.152], [8.811, 9.286, 24.254], [2.415, 7.534, 24.678], [10.06, 9.295, 22.668], [10.059, 5.795, 22.668], [4.564, 9.326, 20.561], [1.692, 6.967, 12.52], [0.903, 2.352, 19.185], [2.001, 7.47, 19.52], [2.088, 5.784, 22.865], [8.516, 1.516, 16.828], [6.225, 7.536, 23.154], [6.991, 4.307, 17.084], [6.225, 0.535, 23.153], [8.692, 3.928, 20.7], [7.338, 5.785, 22.868], [10.107, 7.541, 24.624], [3.431, 7.426, 20.94], [3.561, 2.285, 24.256], [4.81, 2.292, 22.671], [4.856, 4.04, 24.626], [4.856, 0.538, 24.626], [4.809, 5.795, 22.67], [9.191, 4.57, 13.734], [8.777, 0.487, 20.172], [9.838, 8.776, 17.298], [1.029, 1.837, 14.197], [3.428, 0.614, 20.601], [8.682, 2.621, 18.487], [7.876, 6.036, 12.769], [8.624, 7.706, 20.524], [5.721, 5.283, 14.724], [9.278, 2.335, 13.589], [1.539, 1.421, 16.839], [9.26, 0.112, 13.02], [9.592, 9.514, 10.472], [7.817, 1.872, 15.032], [1.334, 2.785, 15.998], [2.152, 0.473, 18.835], [1.124, 5.446, 14.552], [6.003, 0.789, 14.264], [3.441, 6.883, 14.622], [6.664, 0.639, 16.889], [3.053, 5.839, 18.984], [1.236, 4.183, 17.063], [6.724, 5.692, 16.179], [9.845, 9.32, 12.196]]}, "structure_after_r2SCAN": {"cell_angstrom": [10.5, 10.5, 30.0], "elements": "O Si O Si O O O Si Si Si Si O O O O O O O Si O O O O O O O O Si Si O O O Si Si Si Si O O O O O Si O Si Si O O Si O O O Si Si Si O O Si O O O O O O O O O O Si Si O O Si O O O Hf Hf O O O O Hf Hf O O Hf O O O Hf Hf O Hf O O O O O O Hf Hf Hf O Hf Hf O O O O O O O O O Hf Hf Hf O O O O Hf Hf O O O Hf O O Hf O Hf Hf O Hf O O O O Hf O O O O O O V O O O Y O O Y O O O O V Y O Y O O O O V V", "tags": "000111001000100001110011001000101100001100001110000111111100111110111110122111221122221221111121112222111211111111122221222222111121212122122222111111111111111111111111", "positions_angstrom": [[5.39, 8.342, 5.952], [2.246, 3.444, 6.035], [2.34, 6.485, 8.019], [2.211, 8.248, 11.885], [9.16, 5.176, 10.861], [5.541, 6.915, 12.731], [1.194, 2.421, 5.318], [0.856, 8.887, 6.534], [7.881, 4.33, 10.171], [4.861, 2.137, 6.65], [2.404, 6.354, 6.39], [0.125, 1.775, 7.643], [9.072, 7.724, 12.684], [1.341, 10.381, 6.096], [5.27, 7.155, 8.267], [6.27, 3.005, 6.662], [5.158, 4.375, 8.51], [3.464, 3.71, 10.22], [2.238, 3.106, 11.056], [3.536, 4.964, 12.926], [3.773, 2.955, 5.743], [7.704, 4.504, 8.546], [6.999, 1.779, 12.641], [2.734, 2.816, 15.073], [3.962, 6.274, 6.022], [1.108, 8.76, 8.131], [2.38, 8.114, 10.275], [6.443, 4.4, 7.515], [5.823, 9.786, 6.565], [7.312, 9.922, 5.976], [7.365, 0.286, 10.402], [1.628, 7.661, 5.795], [2.335, 5.868, 13.678], [5.061, -0.026, 18.133], [0.986, 2.712, 8.623], [5.941, 8.342, 9.123], [6.418, 5.698, 6.522], [5.719, 9.681, 8.194], [1.056, 9.298, 12.328], [3.613, 8.712, 12.494], [4.353, 1.982, 8.201], [0.433, 1.247, 6.139], [5.031, 0.62, 6.092], [8.786, 10.09, 6.529], [7.019, 1.747, 11.028], [5.288, 8.418, 10.578], [6.14, 9.42, 12.968], [1.553, 7.498, 9.033], [9.752, 8.802, 6.266], [9.444, 0.815, 5.677], [1.853, 4.984, 5.7], [2.581, 1.726, 13.826], [0.203, 5.06, 10.362], [5.173, 8.454, 12.188], [8.214, 2.762, 10.524], [2.722, 2.319, 12.33], [4.679, 5.876, 13.669], [5.661, 2.32, 10.366], [0.121, 3.906, 9.27], [8.699, 10.322, 8.144], [7.546, 8.308, 9.366], [6.753, 4.935, 11.117], [3.778, 0.707, 14.036], [0.47, 6.531, 9.763], [1.569, 2.04, 9.983], [2.088, 3.343, 7.634], [1.223, 4.361, 11.43], [8.295, 9.75, 9.583], [4.659, 3.086, 9.361], [5.231, 8.944, 18.814], [-0.209, 8.436, 18.725], [5.295, 6.881, 6.665], [2.42, 8.388, 18.868], [6.782, -0.08, 24.543], [6.454, 8.67, 22.729], [3.726, 5.082, 20.418], [3.962, 1.496, 20.478], [-0.19, 7.006, 20.909], [9.222, -0.075, 24.492], [3.925, 8.676, 22.533], [7.848, 7.815, 17.76], [9.994, 4.905, 15.538], [0.091, 3.42, 23.018], [1.531, 3.419, 24.545], [3.972, 6.925, 24.491], [7.927, 5.17, 24.118], [5.063, -0.16, 20.997], [6.782, 3.42, 24.547], [1.204, 1.67, 22.73], [9.137, 1.648, 20.222], [6.269, 6.85, 19.001], [-0.134, 3.545, 20.823], [6.44, 3.412, 19.141], [5.484, 1.413, 18.973], [1.532, -0.081, 24.544], [3.509, 0.302, 17.985], [9.313, 9.784, 16.6], [-0.256, -0.098, 20.901], [6.454, 1.671, 22.731], [2.676, 5.169, 24.119], [2.677, 8.668, 24.118], [5.341, 3.422, 23.019], [10.136, 6.958, 16.304], [8.893, 5.22, 20.401], [9.04, 8.794, 20.421], [1.204, 8.67, 22.73], [5.102, 6.99, 20.735], [7.514, 5.178, 18.894], [8.06, 5.357, 16.036], [5.76, 6.421, 16.92], [9.905, 2.868, 15.615], [2.685, 3.117, 20.116], [5.118, 3.352, 20.859], [5.087, 5.108, 19.025], [1.014, 3.644, 19.096], [0.09, -0.08, 23.019], [7.928, 1.671, 24.12], [9.222, 3.425, 24.488], [9.176, 1.677, 22.534], [-0.23, 5.315, 18.935], [6.782, 6.92, 24.544], [0.091, 6.92, 23.016], [7.927, 8.67, 24.119], [1.531, 6.919, 24.542], [9.175, 8.679, 22.532], [9.175, 5.179, 22.533], [3.772, 8.717, 20.433], [1.729, 6.855, 12.548], [0.202, 1.76, 18.978], [1.248, 6.884, 19.437], [1.204, 5.169, 22.73], [7.915, 0.704, 17.147], [5.341, 6.92, 23.018], [6.062, 3.645, 16.987], [5.34, -0.08, 23.018], [7.867, 3.333, 20.594], [6.454, 5.169, 22.732], [9.222, 6.925, 24.489], [2.602, 6.884, 20.906], [2.676, 1.669, 24.12], [3.926, 1.676, 22.536], [3.972, 3.424, 24.491], [3.972, -0.078, 24.49], [3.925, 5.179, 22.534], [9.064, 4.459, 13.775], [8.221, -0.135, 19.423], [9.359, 8.168, 17.201], [0.945, 1.57, 14.064], [2.591, 0.008, 20.482], [8.065, 2.221, 18.361], [7.811, 5.862, 12.742], [7.796, 7.171, 20.364], [5.934, 5.064, 14.329], [9.086, 2.113, 13.735], [1.297, 1.055, 16.701], [9.171, -0.043, 12.99], [9.602, 9.412, 10.472], [7.751, 1.331, 15.297], [1.193, 2.445, 15.886], [1.456, -0.139, 18.627], [1.16, 5.213, 14.5], [5.888, 0.577, 14.249], [3.536, 6.622, 14.582], [6.048, 0.016, 16.82], [2.323, 5.283, 18.952], [1.074, 3.829, 16.994], [6.384, 5.084, 16.166], [9.802, 9.171, 12.207]]}, "run_times": ["melt and quench of 2 cells with the learned potential PET-MAD, 64 runs (168 atoms): 2,280 to 5,525 s each on 4 vCPUs (AMD EPYC, Intel Xeon).", "r²SCAN relaxation, 128 runs (168 atoms): 89 to 735 s each on 16 vCPUs (AMD EPYC, Intel Xeon).", "HSE06 single point, 4 runs (168 atoms): 454 to 712 s each on 16 vCPUs (AMD EPYC)."]}